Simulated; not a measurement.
{"film": "amorphous In–Ga–Zn oxide (In:Ga:Zn = 2:1:1)", "defect": "an oxygen vacancy", "method": "Plane-wave PAW DFT in VASP 6.6.1, with the potentials In_d, Ga_d_GW, Zn, O and H, at 450 eV, in a periodic amorphous cell of about 72 metal atoms, made self-consistent at the one k-point (¼, ¼, ¼). Each run begins with a rough one in PBEsol, which in a charged cell gives a BRMIX warning, as it starts from neutral atoms. Every run is a single point at a structure that r²SCAN relaxed in our DFT code, in a cell that a learned potential had quenched. A defect's structure is a minimum from a search about one site. It needn't be the lowest there, nor its charge the stable one. The cell has one defect for about 100 O, and a uniform background cancels any charge. Its O are matched to the perfect film's by the least movement, which also names any vacant site, and a distance from the defect is from the nearest of that site and its H. r²SCAN and LAK are meta-GGAs, and HSE06 is a screened hybrid. A quadrupole coupling, as NMR sees it, is C_Q = eQV_zz/h, where V_zz is the largest principal value in size of the electric field gradient at the nucleus, with the atoms at rest and no spin. η is that tensor's asymmetry, from 0 to 1, and near 1 the sign of C_Q means little. Q is 2.85783 for ²H, −25.58 for ¹⁷O, 772 for ¹¹⁵In, 107 for ⁷¹Ga and 122 for ⁶⁷Zn, in mb (Pyykkö, Mol. Phys. 116, 1328, 2018), the last good to 8%. The cores are frozen, so their polarisation is left out. The atoms described are any H, any hydroxyl's O, the nearest metal to any H on metal and, where electrons are trapped, the nearby metal or pair of metals whose spheres gain most s electrons in r²SCAN. Beside an H, those must also match the metals that hold the electrons in our DFT code. If that leaves no O or no metal, the most changed one is added, which is that within 4 Å whose 1s level the defect moves most, up or down. In, Ga and Zn count as bonded to O within 2.65, 2.35 and 2.5 Å, and to H within 2.45, 2.2 and 2.25, and H to O within 1.3.", "film's_making": "The film is modelled by 8 cubic, periodic and stoichiometric cells of 171 atoms, with no surface and no hydrogen of their own. A learned potential cooled each from a melt, at 10 K/ps from 1,900 to 700 K, at no pressure. r²SCAN relaxed the cells to zero pressure, though a cube keeps a shear stress of about 1 GPa, and aged them: it put a vacancy (neutral, and +2) or a proton at each O, or a hydride beside each metal atom, relaxed, undid that and relaxed again, and kept any form that was over 0.04 eV lower with no O–O or metal–metal bond. A wider search can still find lower ones. A sputtered or ALD film isn't made so, and its structure may differ.", "known_errors": "Against PySCF's r²SCAN with all electrons in 11 small molecules, the gradients at In, Ga and Zn were on average 10 to 12% too small with the usual potentials, and 2 to 4% with semicore ones, which free the next s and p shells. With either they were about 4% too small at O, and 3% too large at H. In four cells of amorphous InGaZnO₄, semicore potentials raised In's by 10%, Ga's by 9% and Zn's by 4%. No value here is corrected for that. In five defects' cells with the usual potentials, a cutoff of 600 eV or four k-points moved an element's in r²SCAN by under 1% on average. No larger cell was tried, and no second code has repeated a film.", "lab_check": "Against seven measured couplings of Zn, Ga and O in crystalline oxides and hydroxides, r²SCAN's median miss was 20%, which misses our bar of 15%, LAK's 20% and HSE06's 18%. r²SCAN's were 20 to 26% too small at three Ga, 43% at the one Zn, and up to 17% too large at three O. With semicore potentials, which we tried afterwards, its median miss was 18%. We found none at In or H, or in a film.", "series": "Quadrupole couplings: oxygen vacancies in amorphous In–Ga–Zn oxide (In:Ga:Zn = 2:1:1)", "cell": {"name": "cell 5, site 92", "atoms_with_no_defect": "In36 Ga18 Zn18 O99", "side_Å": 13.19, "film's_density_g/cm³": 6.1}, "charge": "0", "metals_about_the_vacant_site_in_the_perfect_film": "In3Ga", "atoms_within_4_Å_of_the_defect_or_described_below,_by_their_numbers_in_this_cell,_xyz_in_Å": "the vacant site: 0.00 0.00 0.00; In 8: -0.25 -1.28 -1.22; Ga 41: -1.80 0.62 -0.15; In 31: 1.70 1.43 -1.40; O 118: -1.53 2.20 0.69; O 81: 1.16 -0.09 -2.62; O 123: 1.79 -2.34 0.27; O 109: 1.75 -0.10 2.43; O 120: -1.48 -2.63 -0.15; O 89: 1.40 2.74 0.06; O 72: -2.94 -0.27 1.01; In 12: 1.28 -2.14 2.29; O 168: 3.30 0.30 -0.73; O 99: -0.59 -1.20 3.15; O 82: -2.84 0.89 -1.76; In 30: 0.15 3.19 1.61; Ga 43: 3.33 -1.45 -0.29; O 110: -1.38 -1.25 -3.17; O 143: 0.89 -2.79 -2.32; In 9: 0.29 0.65 3.80", "nuclei": [{"nucleus": "¹⁷O of atom 120", "is": "the most changed O within 4 Å", "neighbours_(and_how_many_O_each_metal_has)": "In at 2.01 Å (5 O), In at 2.12 Å (4 O), In at 2.15 Å (6 O)", "from_the_defect_Å": 3.02, "in_the_perfect_film": "In at 2.10 Å (5 O), In at 2.12 Å (5 O), In at 2.25 Å (6 O), In at 2.41 Å (6 O)", "moved_from_there_Å": 0.26, "in_the_perfect_film_in_r²SCAN": {"C_Q_MHz": 1.78, "η": 0.88}, "C_Q_MHz": {"r²SCAN": 4.51, "LAK": 4.05, "HSE06": 4.79}, "η": {"r²SCAN": 0.41, "LAK": 0.41, "HSE06": 0.38}}, {"nucleus": "¹¹⁵In of atom 8", "is": "a metal with a share of the trapped electrons", "neighbours": "O at 2.12, 2.19, 2.26 and 2.32 Å; nearest metal Ga at 2.67 Å", "from_the_defect_Å": 1.79, "in_the_perfect_film": "O at 2.07, 2.12, 2.12, 2.15 and 2.19 Å; nearest metal In at 3.09 Å", "moved_from_there_Å": 0.39, "s_electrons_gained_in_r²SCAN": 0.1, "in_the_perfect_film_in_r²SCAN": {"C_Q_MHz": -205, "η": 0.96}, "C_Q_MHz": {"r²SCAN": 313, "LAK": 318, "HSE06": 334}, "η": {"r²SCAN": 0.68, "LAK": 0.73, "HSE06": 0.71}}, {"nucleus": "⁷¹Ga of atom 41", "is": "a metal with a share of the trapped electrons", "neighbours": "O at 1.81, 1.85 and 1.93 Å; nearest metal In at 2.67 Å", "from_the_defect_Å": 1.91, "in_the_perfect_film": "O at 1.79, 1.81, 1.84 and 1.90 Å; nearest metal In at 3.11 Å", "moved_from_there_Å": 0.41, "s_electrons_gained_in_r²SCAN": 0.06, "in_the_perfect_film_in_r²SCAN": {"C_Q_MHz": 16.4, "η": 0.42}, "C_Q_MHz": {"r²SCAN": 15.7, "LAK": 15.8, "HSE06": 16.2}, "η": {"r²SCAN": 0.65, "LAK": 0.69, "HSE06": 0.68}}], "other_atoms_within_4_Å": {"columns": "the atom (and its neighbours), its distance from the defect in Å, C_Q in MHz in the perfect film in r²SCAN, the same here in r²SCAN, LAK and HSE06, and η here in r²SCAN", "rows": ["In 31 (4 O, was 5 O) 2.63 -285 339 334 353 0.89", "O 118 (InGaZn) 2.77 4.40 4.84 4.43 5.05 0.48", "O 81 (In4) 2.87 2.17 2.65 2.50 2.87 0.61", "O 123 (In2Ga) 2.96 4.43 2.64 2.44 2.85 0.60", "O 109 (In2Ga) 3.00 5.09 4.38 3.99 4.63 0.38", "O 89 (In3) 3.07 4.74 4.99 4.50 5.30 0.71", "O 72 (In2Ga) 3.12 4.37 4.54 4.16 4.78 0.51", "In 12 (5 O, was 6 O) 3.39 280 -307 -303 -327 0.66", "O 168 (In2Ga) 3.39 4.66 4.65 4.28 4.91 0.56", "O 99 (In4) 3.42 1.84 3.51 3.21 3.70 0.07", "O 82 (InGa2) 3.46 4.32 5.76 5.34 6.02 0.31", "In 30 (5 O) 3.57 170 -178 -177 -188 0.96", "Ga 43 (4 O) 3.65 18.9 20.2 20.1 20.8 0.79", "O 110 (In4) 3.68 2.55 -1.51 -1.33 -1.70 0.62", "O 143 (In4) 3.73 1.71 1.45 1.38 1.53 0.12", "In 9 (6 O) 3.86 -185 -199 -197 -210 0.54"]}, "run_times": ["r²SCAN ground state, with core levels and field gradients, in VASP, 2 runs (170 to 171 atoms): 636 to 950 s each on 16 vCPUs (AMD EPYC).", "LAK ground state, with core levels and field gradients, in VASP (170 atoms): 996 s on 16 vCPUs (AMD EPYC).", "HSE06 ground state, with core levels and field gradients, in VASP (170 atoms): 4,054 s on 16 vCPUs (Intel Xeon)."]}